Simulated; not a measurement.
{"formula": "Y6MoO12", "space_group": "R-3", "property": "effective masses", "method": {"name": "r²SCAN without spin–orbit coupling or phonons, as the bare bands' conductivity masses, averaged over each edge's carriers at 300 K", "program": "The DFT code and BoltzTraP2 26.3.1"}, "notes": ["A carrier's mass is the harmonic mean over directions.", "The distance to the next band is the least at one k-point, among the states within 0.1 eV of the edge.", "Coordinates of k are in the reciprocal axes of the conventional cell.", "The remaining notes are on the crystal's structure and ground state.", "The gap in r²SCAN is typically 20 to 30% too narrow, by our tests."], "caution": "Some of these results are doubtful; see the notes after them.", "values": {"electron_mass_mₑ": 8.9, "electron_masses_by_direction_mₑ": {"in the ab plane": 17, "along c": 4.5}, "electron_density_of_states_mass_mₑ": 14, "effective_density_of_conduction_states_at_300_K_per_cm3": 1.3e+21, "conduction_bottom_at": "zone-boundary point k = (0.5, 0.5, 0)", "distance_to_the_next_conduction_band_eV": 0.03, "hole_mass_mₑ": 3.8, "hole_masses_by_direction_mₑ": {"in the ab plane": 3.0, "along c": 8.7}, "hole_density_of_states_mass_mₑ": 12, "effective_density_of_valence_states_at_300_K_per_cm3": 9.9e+20, "valence_top_at": "near k = (0.44, −0.42, 0.19)", "distance_to_the_next_valence_band_eV": 0.0}, "structure": {"cell": {"a": 9.75, "c": 9.326}, "sites": [["Y", "18f", 0.0424, 0.2551, 0.6439], ["Mo", "3a", 0, 0, 0], ["O", "18f", 0.032, 0.2235, 0.4003], ["O", "18f", 0.0382, 0.1828, 0.888]], "relaxed_in": "r²SCAN", "starting_structure": "a calculated one from the Materials Cloud three-dimensional crystals database, as copied in the data set Massive Atomic Diversity"}, "ground_state": {"method": "r²SCAN", "program": "dft", "energy_above_hull_meV_per_atom": 0, "magnetic_order": "none"}, "notes_on_the_results": {"on_the_method": {"known_error": "We have no test on bands as narrow as its electrons' and holes', whose masses depend strongly on the functional, and whose real carriers often hop as small polarons."}}, "run_times": {"this_property": ["r²SCAN single point with band energies, 5 runs (19 atoms, 54 k-points): from 13 s (bands at 46 k-points) to 33 s (bands at 320 k-points) on 16 vCPUs, summing to 1.9 min.", "r²SCAN single point with band energies (19 atoms, 54 k-points, bands at 1 k-point): 9 s on 4 vCPUs (Intel Xeon).", "BoltzTraP2, band interpolation and Boltzmann transport (19 atoms, 8 bands, 566 irreducible k-points): 7 s on 4 vCPUs (AMD EPYC).", "Together these used 31 vCPU-minutes."]}}